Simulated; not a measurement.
{"formula": "NbTe2I2", "space_group": "C2/m", "property": "relaxed structure and formation energy", "method": {"name": "r²SCAN+rVV10", "program": "our DFT code", "known_error": "On layered crystals in our tests, it missed measured formation enthalpies by 0.08 eV per atom and volumes by 1.9% on average. Its competing phases and elements may have used any of our builds. Put on one zero, their energies agreed within 0.13 meV per atom in nine of ten, but about one magnetic run in fifty ended in another state."}, "notes": ["A learned potential took the relaxation's first steps, and DFT finished it. No distortion of lower symmetry was looked for, except any that an order of spins or orbitals brings, so the crystal may be unstable against one.", "The values with spin–orbit coupling rest on a further run, with no atom moved. All the others leave it out. In our tests on six compounds, our DFT code and VASP differed by 0.01 eV per atom on average in the coupling's effect on the formation energy.", "The hull is built from a list of measured and predicted phases of these elements, in the same method. Most of those were relaxed by a learned potential and then loosely by DFT, which in a few left the potential's cell as it was.", "In our tests the cohesive energies of 22 transition metals missed by 0.4 eV per atom on average, and a compound carries its elements' errors in proportion.", "A label such as Te1 counts that element's sites, in the structure's order.", "The formation energy is relative to bcc Nb, trigonal Te and solid I₂.", "Our list of phases has no other structure of this formula, so none was compared."], "caution": "Some of these results are doubtful; see the notes after them.", "values": {"formation_energy_eV_per_atom": -0.476, "energy_above_hull_meV_per_atom": 23, "cohesive_energy_eV_per_atom": 3.41, "band_gap_eV": 0.53, "gap_is_direct": false, "least_direct_gap_eV": 0.59, "density_g_per_cm3": 6.04, "volume_Å3_per_atom": 33.08, "magnetic_order": "none", "formation_energy_with_spin_orbit_eV_per_atom": -0.465, "band_gap_with_spin_orbit_eV": 0.53, "least_direct_gap_with_spin_orbit_eV": 0.6, "dimensions_of_bonding": 2, "is_polar": false, "nearest_neighbours_Å": {"Te–Te": 2.65, "Nb–Te": 2.82, "Nb–I": 3.0}, "neighbours": {"Nb": "4 Te (2 at 2.82 and 2 at 2.85 Å), 4 I (2 at 3.00 and 2 at 3.05 Å) and 1 Nb at 3.10 Å", "Te1": "1 Te at 2.65 Å and 2 Nb at 2.85 Å", "Te2": "1 Te at 2.65 Å and 2 Nb at 2.82 Å", "I": "2 Nb at 3.00 and 3.05 Å (107° apart)"}, "lowest_mixture_of_other_formulas": [{"formula": "NbTe4I", "space_group": "P-1", "share_of_atoms": 0.48, "formation_energy_eV_per_atom": -0.383, "structure_is_by_analogy": true}, {"formula": "NbTeI3", "space_group": "P2/c", "share_of_atoms": 0.3, "formation_energy_eV_per_atom": -0.554, "structure_is_from": "the Materials Project"}, {"formula": "Nb3TeI7", "space_group": "P6_3mc", "share_of_atoms": 0.22, "formation_energy_eV_per_atom": -0.676, "structure_is_from": "the Materials Project"}], "energy_above_that_mixture_meV_per_atom": 23}, "structure": {"cell": {"a": 7.287, "b": 12.672, "c": 7.79, "beta": 113.12}, "sites": [["Nb", "4g", 0, 0.1222, 0], ["Te", "4i", 0.1369, 0, 0.3348], ["Te", "4i", 0.3519, 0, 0.1278], ["I", "8j", 0.2201, 0.2105, 0.7701]], "relaxed_in": "r²SCAN+rVV10", "before_relaxation": {"source": "a calculated one, made by putting other elements into a structure from the Materials Project or the Crystallography Open Database and relaxing it with the learned potential PET-OMat", "space_group": "C2/m", "cell": {"a": 7.346, "b": 12.754, "c": 8.295, "beta": 110.91}, "sites": [["Nb", "4g", 0, 0.1217, 0], ["Te", "4i", 0.118, 0, 0.3098], ["Te", "4i", 0.3472, 0, 0.1187], ["I", "8j", 0.2313, 0.2095, 0.7879]]}}, "notes_on_the_results": {"notes": ["With a gap as narrow as this crystal's, r²SCAN+rVV10 can put the wrong valley lowest, as it does in Ge.", "Through its 4 Te and 4 I, Nb shares a face with 1 Nb, and edges with 2 Nb.", "The strongest bonds, judged by their lengths, form layers, and the shortest contact between those is Te–Te at 3.83 Å.", "No lower state came from starting with parallel or opposed spins.", "The band gap is indirect, from a point near k = (0, 0.64, 0.5) to a point near k = (0.26, 0.48, 0.33). At their nearest, the two edges' k-points lie 0.24 Å⁻¹ apart. The least direct gap lies at a point near k = (0.2, 0.62, 0.31). Here k is in the reciprocal axes of the conventional cell.", "Spin–orbit coupling changes the gap by at most a third, and on average narrows the direct gaps by under a third of the least one, so the bands are taken not to be inverted by it.", "At its size, the gap in r²SCAN+rVV10 is typically 20 to 40% too narrow, by our tests, and can be under half the real one."]}, "run_times": {"relaxation_and_ground_state": ["Our DFT code, r²SCAN+rVV10 single point, 4 runs (10 atoms): from 6 s (36 k-points, light settings) to 16 s (36 k-points, spin-polarised, light settings) on 4 vCPUs (Intel Xeon), summing to 41 s.", "Our DFT code, r²SCAN+rVV10 single point (10 atoms, 192 k-points): 8 s on 16 vCPUs (Intel Xeon).", "Our DFT code, r²SCAN+rVV10 relaxation, 2 runs (10 atoms): 6 s (5×5×5 k-mesh, 2 steps) and 9 s (63 k-points, 9 steps) on 16 vCPUs.", "Our DFT code, r²SCAN+rVV10 single point with band energies, 4 runs (10 atoms, 80 k-points): from 9 s (bands at 58 k-points) to 17 s (bands at 130 k-points) on 16 vCPUs, summing to 44 s.", "Our DFT code, r²SCAN+rVV10+SOC single point with band energies, 2 runs (10 atoms, 36 k-points): 20 s (bands at 14 k-points) and 21 s (with a search for the band edges over many further k-points) on 16 vCPUs (Intel Xeon).", "Together these used 32 vCPU-minutes."]}}